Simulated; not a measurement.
{"formula": "Ni2Sn5", "space_group": "C2/c", "property": "Mössbauer parameters", "of": {"nucleus": "119Sn"}, "method": {"name": "r²SCAN", "program": "dft", "known_error": "In our tests its isomer shifts missed 27 measured ones by 0.12 mm/s on average, and its splittings were typically a quarter off, and too large for tin(II)."}, "notes": ["The parameters are for atoms at rest. Velocities are for the γ ray of 23.87 keV. The splitting has the sign of eQVzz, for the excited level's tabulated quadrupole moment Q of −132 mb (Stone, IAEA, INDC(NDS)-0833, 2021). A site's number counts its element's sites in the structure's order.", "The isomer shift is against CaSnO₃ or SnO₂, from the density at the nucleus by a straight line that is fitted to the measured shifts of 27 sites. How well it ranks similar crystals hasn't been tested.", "Spin–orbit coupling is left out, which can move the gradients at and beside Sn. In our tests it moved some heavy elements' by next to nothing, and Bi's in Bi₂Se₃ by over half.", "Where the asymmetry is near 1, the signs and Vzz's axis say little.", "The remaining notes are on the crystal's structure and ground state.", "r²SCAN puts grey tin, the reference for Sn, about 0.1 eV per atom too far below white tin, the metal (against the real difference in Mehl et al., arXiv:2010.07168). So a metal's formation energy can be about 0.1 eV too high for each Sn atom, as our fit to measured intermetallics also finds, with a wide scatter. That changes its energy above the hull only where elemental Sn is a competing phase."], "values": {"sites": {"Sn1": {"isomer_shift_mm_per_s": 2.31, "quadrupole_splitting_mm_per_s": 0.65, "Vzz_1e21_V_per_m2": -7.78, "asymmetry": 0.15, "Vzz_axis": "at 26° to its shortest bond (to Ni)"}, "Sn2": {"isomer_shift_mm_per_s": 2.36, "quadrupole_splitting_mm_per_s": 1.22, "Vzz_1e21_V_per_m2": 12.7, "asymmetry": 0.99}, "Sn3": {"isomer_shift_mm_per_s": 2.31, "quadrupole_splitting_mm_per_s": 0.83, "Vzz_1e21_V_per_m2": -9.46, "asymmetry": 0.57, "Vzz_axis": "towards a neighbouring Ni"}}, "mean_isomer_shift_mm_per_s": 2.33}, "structure": {"cell": {"a": 14.193, "b": 6.568, "c": 6.394, "beta": 103.98}, "sites": [["Ni", "8f", 0.1145, 0.2348, 0.0979], ["Sn", "4e", 0, 0.9432, 0.25], ["Sn", "8f", 0.0904, 0.3924, 0.4562], ["Sn", "8f", 0.2108, 0.1056, 0.7888]], "relaxed_in": "r²SCAN", "starting_structure": "a calculated one from the Alexandria database"}, "ground_state": {"method": "r²SCAN", "program": "dft", "energy_above_hull_meV_per_atom": 138, "magnetic_order": "none"}, "notes_on_the_results": {"notes": ["At Sn2 the asymmetry is so near 1 that the quadrupole splitting and Vzz have no sign.", "By Löwdin's projections, Sn1's valence shell holds 1.54 s and 2.56 p electrons, of which the p orbital along the axis of Vzz holds 0.90 electrons, and the two across it 0.83 each on average; Sn2's valence shell holds 1.57 s and 2.53 p electrons, of which the p orbital along the axis of Vzz holds 0.78 electrons, and the two across it 0.88 each on average; Sn3's valence shell holds 1.56 s and 2.57 p electrons, of which the p orbital along the axis of Vzz holds 0.92 electrons, and the two across it 0.82 each on average. These counts move charge from anions to cations, so they compare only between sites with like neighbours, and to about 0.03 electron. In our tests an imbalance of under 0.2 electron followed the gradient poorly. In a few test crystals an s electron was worth about +3.6 mm/s of shift, and a p electron −0.4."]}, "run_times": {"this_property": ["r²SCAN single point with electric field gradients, 2 runs (14 atoms): 10 s (336 k-points) and 48 s (672 k-points) on 16 vCPUs.", "r²SCAN single point (14 atoms, 336 k-points): 1.8 min on 16 vCPUs (Intel Xeon).", "Together these used 44 vCPU-minutes."]}}